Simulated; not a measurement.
{"material": "amorphous As₁₈Ge₁₄Se₆₈", "family": "selector and phase-change alloys", "design": {"base": "Se", "second": "Ge", "second_percent": 14, "third": "As", "third_percent": 18, "fourth": null, "fourth_percent": 0}, "nominal_atomic_percent": {"As": 18.0, "Ge": 14.0, "Se": 68.0}, "method": "One cell of this glass, which learned potentials quenched from the melt and DFT then relaxed. One cell's values scatter about the glass's. The melts were cooled under a load, which was chosen to bring six trial glasses near their measured densities. So fast a quench leaves more disorder than a real glass has, and the composition may really crystallise or unmix. VASP then calculated the cells in r²SCAN+rVV10 at one k-point, without spin. A cell counts as relaxed if no force is over 0.15 eV/Å. A learned potential proposes how the ions follow a strain or a field, and directions in which it slides are pinned. That can leave one cell's modulus a fifth too high. The moduli are Voigt's averages, an upper bound. Neighbours are counted within 0.4 Å of the sum of their covalent radii but not across four-membered rings, and their means are over the atoms. The mean bond length averages each kind of bond's median. The formation energy is from the elements' crystals and molecules, whose runs had their own cutoff and k-meshes, with no correction. The electrons' responses are plain r²SCAN's. The spectrum is of independent electrons on a finer mesh, with the empty bands raised by HSE06's shift. Tauc's line is fitted where α is 100,000 to 400,000 per cm. The index is at 1550 nm, from that spectrum alone. The index leaves out the defects' absorption, below the Tauc gap or under 0.25 eV in r²SCAN. A nearly gapless cell's index can be a fifth from the others'.", "check_against_measurements": {"summary": "Against measurements on chalcogenide films and glasses, this method's mean error, and its root-mean-square error in a change, were: density 3% low and 4% (32 cases, and 1 with no value); Young's modulus 14% low and 20% (32 cases); index 7% high and 11% (18 cases); dielectric constant κ 4% high and 24% (8 cases, and 2 with no value); Tauc gap 22% low and 29% (27 cases). Over amorphous materials of all sorts, they were 1% high and 2% for 50 bond lengths, and 1% high and 13% for 53 coordination numbers. Between like materials the Tauc gap did no better than predicting no change. There were too few cases to judge dielectric constant κ. No formation energy or thermal conductivity was compared.", "properties": {"density": {"bar": "met", "least_change_taken_as_resolved": "10%"}, "Young's modulus": {"bar": "missed, with an error in a change of 20%, against a bar of 13% and 44% for predicting no change", "least_change_taken_as_resolved": "22%"}, "refractive index": {"bar": "missed, with an error in a change of 11%, against a bar of 3.5% and 22% for predicting no change", "least_change_taken_as_resolved": "13%"}, "mean bond length": {"bar": "missed, with an error in a change of 2.7% among films, against a bar of 2% and 22% for predicting no change", "least_change_taken_as_resolved": "4%"}, "mean coordination number": {"bar": "missed, with an error in a change of 13% (15% among films), against a bar of 10% and 69% for predicting no change", "least_change_taken_as_resolved": "17%"}}, "failed": {"Tauc gap, between like materials": "an error in a change of 29%, against a bar of 9% and 24% for predicting no change"}}, "atoms_in_the_cell": {"As": 18, "Ge": 14, "Se": 68}, "density_g_per_cm3": 4.232, "youngs_modulus_gpa": 13.321, "mean_coordination": 2.46, "mean_bond_length_angstrom": 2.398, "formation_energy_ev_per_atom": -0.1, "bulk_modulus_gpa": 11.569, "shear_modulus_gpa": 5.092, "failures": [], "structure_from_the_learned_potential": {"cubic_cell_side_angstrom": 14.508, "positions_angstrom": {"As": [[8.228, 1.151, 2.51], [2.668, 3.673, 6.375], [2.599, 13.859, 4.224], [0.98, 2.344, 11.091], [12.115, 4.619, 1.786], [11.649, 10.138, 4.052], [2.769, 7.351, 6.974], [6.913, 10.769, 8.034], [11.079, 0.43, 0.653], [13.397, 2.796, 8.097], [0.665, 11.938, 6.641], [9.721, 5.903, 10.02], [6.19, 7.068, 3.654], [8.531, 8.635, 5.369], [10.045, 14.381, 10.374], [1.695, 5.355, 0.417], [8.372, 1.206, 11.677], [14.104, 12.757, 3.245]], "Ge": [[5.416, 1.46, 5.661], [1.538, 10.235, 13.541], [7.86, 13.698, 5.998], [9.81, 12.706, 2.871], [13.121, 4.181, 5.358], [10.781, 6.563, 13.577], [7.867, 6.98, 12.475], [7.496, 12.178, 11.718], [5.575, 5.822, 0.418], [13.798, 7.902, 11.931], [13.283, 10.35, 9.202], [3.474, 3.699, 12.977], [13.317, 0.2, 12.923], [4.637, 11.784, 13.936]], "Se": [[8.044, 13.468, 1.515], [9.489, 2.269, 0.749], [2.415, 5.795, 12.67], [0.559, 12.192, 0.05], [2.148, 13.822, 6.615], [10.728, 7.975, 4.52], [2.163, 2.971, 0.291], [4.807, 1.43, 7.963], [9.005, 5.0, 13.244], [13.942, 5.083, 3.309], [2.478, 10.341, 11.351], [13.153, 1.612, 0.34], [5.352, 0.821, 0.08], [9.865, 12.454, 11.809], [9.84, 9.1, 8.835], [0.916, 1.705, 8.76], [7.316, 9.181, 3.36], [7.66, 2.646, 9.851], [7.283, 5.618, 2.03], [1.008, 0.166, 12.098], [5.897, 13.857, 4.712], [3.398, 2.346, 11.076], [9.285, 12.037, 5.13], [7.377, 2.798, 5.366], [4.562, 10.611, 7.41], [13.57, 1.902, 5.845], [4.166, 13.473, 1.01], [3.617, 12.344, 11.836], [13.701, 9.227, 3.154], [1.74, 11.677, 3.607], [14.266, 8.513, 5.36], [10.423, 3.742, 3.283], [5.902, 7.733, 13.549], [0.719, 0.403, 3.129], [7.663, 6.377, 5.448], [6.017, 1.967, 1.989], [11.388, 14.497, 3.028], [0.226, 8.318, 14.074], [13.228, 12.824, 5.526], [12.589, 5.879, 12.138], [14.437, 12.393, 8.948], [10.817, 4.656, 5.437], [9.659, 8.521, 12.849], [12.885, 12.489, 13.733], [14.063, 5.056, 7.351], [4.601, 3.753, 7.806], [10.642, 10.712, 1.91], [10.258, 6.933, 7.898], [3.158, 5.741, 5.241], [14.181, 8.275, 8.443], [6.435, 14.273, 11.347], [0.973, 7.551, 10.277], [11.332, 10.576, 7.845], [11.446, 6.899, 1.309], [11.714, 1.266, 11.5], [9.625, 3.645, 9.073], [2.07, 9.032, 5.418], [12.683, 9.926, 11.456], [6.931, 11.164, 13.795], [4.994, 8.33, 6.816], [5.772, 3.958, 13.43], [3.586, 6.187, 1.675], [8.985, 1.291, 6.209], [6.726, 10.357, 10.403], [7.29, 13.139, 8.229], [7.424, 6.605, 10.176], [3.652, 2.479, 4.469], [3.446, 9.995, 0.439]]}}, "structure_relaxed_by_dft": {"cubic_cell_side_angstrom": 14.479, "positions_angstrom": {"As": [[8.176, 1.169, 2.575], [2.687, 3.653, 6.363], [2.57, 13.884, 4.173], [1.011, 2.282, 11.108], [11.945, 4.668, 1.817], [11.706, 10.109, 3.99], [2.814, 7.375, 6.944], [6.967, 10.653, 8.086], [11.008, 0.551, 0.671], [13.417, 2.875, 8.152], [0.679, 11.938, 6.569], [9.614, 5.921, 9.882], [6.264, 7.071, 3.545], [8.656, 8.588, 5.38], [10.044, 14.326, 10.343], [1.735, 5.202, 0.413], [8.302, 1.175, 11.596], [13.973, 12.808, 3.268]], "Ge": [[5.423, 1.389, 5.718], [1.485, 10.155, 13.45], [7.897, 13.591, 5.985], [9.845, 12.701, 2.862], [13.09, 4.246, 5.382], [10.689, 6.619, 13.491], [7.761, 6.999, 12.353], [7.442, 12.147, 11.76], [5.612, 5.73, 0.363], [13.786, 7.867, 11.886], [13.332, 10.396, 9.229], [3.567, 3.539, 12.964], [13.242, 0.215, 12.926], [4.578, 11.731, 13.934]], "Se": [[8.06, 13.467, 1.52], [9.413, 2.371, 0.818], [2.424, 5.596, 12.625], [0.496, 12.087, 0.035], [2.178, 13.827, 6.585], [10.835, 7.926, 4.454], [2.275, 2.827, 0.335], [4.747, 1.391, 8.002], [8.955, 5.028, 13.053], [13.822, 5.088, 3.274], [2.523, 10.257, 11.297], [13.088, 1.723, 0.307], [5.4, 0.752, 0.041], [9.81, 12.444, 11.842], [9.95, 9.109, 9.026], [0.953, 1.734, 8.764], [7.392, 9.197, 3.399], [7.574, 2.65, 9.758], [7.375, 5.619, 1.93], [0.935, 0.076, 12.069], [5.897, 13.759, 4.75], [3.425, 2.153, 11.088], [9.374, 11.968, 5.107], [7.368, 2.74, 5.473], [4.671, 10.657, 7.288], [13.517, 1.959, 5.902], [4.075, 13.476, 0.962], [3.56, 12.304, 11.839], [13.735, 9.177, 3.078], [1.646, 11.705, 3.644], [14.228, 8.49, 5.302], [10.343, 3.766, 3.41], [5.771, 7.653, 13.452], [0.658, 0.473, 3.147], [7.678, 6.39, 5.393], [5.955, 1.903, 1.99], [11.361, 0.077, 3.044], [0.317, 8.159, 14.008], [13.168, 12.875, 5.581], [12.478, 5.906, 12.043], [0.039, 12.416, 8.922], [10.79, 4.737, 5.526], [9.532, 8.567, 12.763], [12.762, 12.518, 13.818], [14.133, 5.107, 7.332], [4.599, 3.722, 7.831], [10.687, 10.736, 1.853], [10.184, 7.053, 7.79], [3.225, 5.724, 5.249], [14.051, 8.263, 8.455], [6.351, 14.207, 11.278], [0.952, 7.486, 10.199], [11.321, 10.63, 7.94], [11.231, 6.947, 1.284], [11.529, 1.306, 11.649], [9.463, 3.664, 8.881], [2.076, 9.03, 5.394], [12.809, 10.001, 11.521], [6.888, 11.135, 13.85], [5.012, 8.4, 6.587], [5.87, 3.866, 13.34], [3.641, 6.039, 1.668], [8.996, 1.219, 6.26], [6.672, 10.315, 10.489], [7.411, 13.023, 8.239], [7.315, 6.63, 10.046], [3.721, 2.458, 4.464], [3.339, 9.994, 0.478]]}}, "run_times": ["melt and quench on a learned NEP in LAMMPS, and an anneal on PET-MAD-S 1.6, 6 runs (100 atoms): 838 to 1,051 s each on 4 vCPUs (AMD EPYC).", "r²SCAN+rVV10 relaxation in VASP, 6 runs (100 atoms): 551 to 1,561 s each on 16 vCPUs (AMD EPYC, Intel Xeon).", "r²SCAN response to a field in VASP, 4 runs (100 atoms): 1,511 to 2,165 s each on 16 vCPUs (AMD EPYC).", "r²SCAN+rVV10 force constants in VASP, 4 runs (100 atoms): 372 to 551 s each on 16 vCPUs (AMD EPYC, Intel Xeon).", "r²SCAN+rVV10 elastic constants in VASP, 6 runs (100 atoms): 614 to 1,094 s each on 16 vCPUs (AMD EPYC, Intel Xeon).", "HSE06 levels in VASP, 4 runs (100 atoms): 147 to 269 s each on 16 vCPUs (AMD EPYC).", "r²SCAN optical spectrum in VASP, 4 runs (100 atoms): 483 to 781 s each on 16 vCPUs (AMD EPYC, Intel Xeon)."]}